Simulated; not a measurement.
{"title": "A matched pair for the selective deposition of HfO₂: HfCl₄, with BuSH as the inhibitor, on TiC(100) and on SiO₂", "precursor": "HfCl₄ [hafnium tetrachloride]", "inhibitor": "BuSH [butanethiol]", "series": ["Selective deposition: HfCl₄ [hafnium tetrachloride], after BuSH [butanethiol], on two surfaces. The first is each member in turn, and the second is amorphous SiO₂ with 4.1 OH per nm²"], "method": "Plane-wave PAW DFT, on periodic slabs. Learned potentials quenched any glass and proposed the poses and paths, and r²SCAN+rVV10 refined the lowest, so it gives the structures, bond lengths and charges. The other functionals' energies are single points on those structures, with hybrids only where the slab has a gap. A lower pose or path may exist, and only a few sorts of first reaction were searched. On a layer those were up to three sorts at what is left of the surface, and one attack on the inhibitor.", "known_errors": "Such calculations failed our test of whether they predict a measured selectivity. A kinetic rule, which we fixed beforehand, turned their energies into a call of growth on one surface, on the other, or with no selectivity. It was right for 22 of 50 published cases (44%), where always saying “no selectivity” is right for 25. Of the 25 selective cases it got 6 and had 3 backwards, and it called 9 of the other 25 selective. Where all the functionals agreed it was right for 19 of 38. On 24 further cases it got 11, as does that same guess. This tests the slabs, the energies and that rule together, and says nothing of any one energy's accuracy. The simpler comparisons of rates that are given here weren't tested themselves, and neither they nor the methods' agreement should be read as a forecast of whether or where a film grows. Each surface is one small, ideal patch, which is taken to stay as it is. A rate is that of the most reactive site that was found, however scarce, so a face with few such sites can seem as reactive as one with many. Steps, grain boundaries, dirt, later reactions, the precursor's decomposition in the gas and the growth of nuclei are left out, so a ratio of first steps' rates isn't a film's selectivity. This method's transition states missed our check against measurements: r²SCAN+rVV10 put 18 of 19, mostly of small molecules on silicon and metals, lower against the gas than experiments do, and was off by 0.38 eV on average (76% of their mean size, or 3.7 decades in a rate at 250 °C), and rev-vdW-DF2 by 0.30 eV (59%). A second check judged r²SCAN+rVV10's mean errors by pass marks that we fixed beforehand. Its measurements are mostly of small molecules, and its desorptions mostly of weakly bound ones, near 200 K. The 55 free-energy barriers to desorption from metals were 22% off, mostly too high, which passes, but is no better than guessing one value for all (rev-vdW-DF2 was 30% off, mostly too low, and misses). Without Au and Ag r²SCAN+rVV10's error is 32%, which would miss. The 31 on bare oxides and graphite were 18% off, which passes (rev-vdW-DF2 was 29% off, and misses). The 20 prefactors of desorption were 1.5 decades off, mostly too high, which only just passes, but is no better than guessing one value for all. The 16 free-energy barriers to a first reaction on metals were 26% off, mostly too low, which misses (rev-vdW-DF2 was 26% off, mostly too low, and misses). The 14 free-energy barriers to a layer's decomposition on metals were 51% off, mostly too high, which misses, and is no better than guessing one value for all (rev-vdW-DF2 was 50% off, and misses). The worst was four times too high, in a perfect layer that left its fragments no free site, and 3 more layers gave no value. The 10 chances that a precursor reacts at a collision were 4.2 decades off, too high in 8, which misses, and is no better than guessing one value for all (rev-vdW-DF2 was 4.0 decades off, too high in 8, and misses). About half of those references are our estimates from the dose that saturates a face, whereas the calculation is for its best site. The 12 chances that H₂ or CH₄ reacts at a collision with a metal were 1.6 decades off, too high in 12, which passes (rev-vdW-DF2 was 1.0 decades off, too high in 10, and passes). The 43 full layers' densities were 27% off, which misses. On metals the outcome was right for 42 of 43 molecules that react on heating, and 18 of 27 that leave whole, which misses. Another 5 of its slowest cases hadn't ended. No rate was checked for a precursor of Mo, Ru or Hf, on a native oxide, or for any precursor on a layer. The SiO₂ slab isn't in its lowest form. The values here count from the slab as it was prepared, unless they say otherwise.", "definitions": "Energies are electronic ones, in eV, with no zero-point term. A binding energy, a top and a reaction energy count from the surface and the molecule apart, and are negative where they lie lower. A reaction's top is its highest saddle, or what stands in for one, and its products may lie higher still. Its barrier is that top above the whole molecule's bound state, as it's given. No barrier was searched between that state and the gas or a path's start, so the desorption barrier is taken as the binding's size. A reaction's values are those of the site where its path was followed, and its product may lie lower at another. A table of the fastest reaction's rates takes each method's own fastest at each temperature. But on a layer each reaction's way in from the gas was followed too, and gives the top where it's the harder step. A layer's loss counts from the intact layer, with any co-reactant apart. It's that of one of the better-held molecules, so a weaker one may go sooner, and the last ones later. A method that has no value for it is given r²SCAN+rVV10's in the fates. Those and the uptakes are a freshly dosed layer's, before any co-reactant. A star marks what is bound to the surface, and ·H a molecule or ligand that has taken up a hydrogen.", "rates": {"about": "Rates are by transition-state theory, from each named method's energies on r²SCAN+rVV10's structures, with a value for each temperature. The spread is the range of the methods' logarithms. rev-vdW-DF2 and optB88-vdW are close kin, so their agreement shows little. Gases are ideal, with their translation, rigid rotation, symmetry number and spin. Calculated vibrations are r²SCAN+rVV10's harmonic ones, of the whole molecule and of the surface's light atoms that it engages. A small imaginary one counts as real, and any under 50 cm⁻¹ is raised to that. Vibrations from the clean face are r²SCAN+rVV10's harmonic ones for the same sort of state without the inhibitor, so they leave out any entropy that crowding takes. Estimated vibrations come from a rule of ours, which turns a gas's rigid motions into soft vibrations and is fitted to calculated ones, so their prefactors are only typical ones. On 919 calculated states, most of them outside that fit, it misses the free energy's thermal part by 12% on average (about 13-fold in a rate at 280 °C), and by far more with bulky ligands, so it's shifted to match a like calculated state where there is one. Every site is taken to cover 0.2 nm², to match the calculated one, to ignore its neighbours and to trap each molecule that strikes it while it's empty. Desorption follows from that by detailed balance. “At once” marks a constant over kT/h, about 10¹³ s⁻¹, where this theory fails and no spread is given. A reaction's rate is how fast an unreacted site is converted for good, if that were its only reaction. A product can fall back until its by-product leaves, or until a further step uses it up, which is assumed to take a second. Only the time that a site spends unreacted is counted, so a rate can exceed that step's. A layer's group that leaves as a molecule counts as lost only once it's in the gas. The rate includes the wait for a molecule, so it can't exceed the collisions, and methods that all reach that limit may still differ on the barrier. Tunnelling, other conformers and a weakly bound molecule's free gliding are left out, so the spread isn't the whole error. These are single steps on an ideal face, and not rates of growth.", "celsius": [150, 250, 350], "pressures_Pa": {"precursor": 10, "inhibitor": 100}}, "surfaces": {"TiC(100)": {"is": "bare TiC(100)", "work_function_eV": {"r²SCAN+rVV10": 4.5}}, "SiO₂": {"is": "amorphous SiO₂ with 4.1 OH per nm²", "note": "This is one patch of 1.5 nm² of one glass, whose sites differ from each other and from other patches'. It has strained small rings, and hollows about 5 Å deep.", "slab's_band_edges_from_the_vacuum_eV": {"r²SCAN+rVV10": {"highest_filled": -8.15, "lowest_empty": -1.93}, "HSE06-D3(BJ)": {"highest_filled": -9.09, "lowest_empty": -1.75}}}}, "precursor_on_the_clean_surfaces": {"TiC(100)": {"cell": "1.21 nm², 104 atoms before the gas, 3×3 k-points and 510 eV", "whole_molecule": {"held_by": "1 bond between its Hf and the face's C and 4 bonds between its Cl and the face's Ti", "shortest_distances_Å": {"its Hf to the face's C": 2.09, "its Cl to the face's Ti": 2.65}, "its_most_stretched_bond": "Hf–Cl, by 6%", "bader_charge_of_the_bound_molecule_e": -0.47, "binding_energy_eV": {"r²SCAN+rVV10": -2.83, "rev-vdW-DF2": -2.57, "optB88-vdW": -2.68, "spread": "0.26 eV (9%)"}, "vibrations": "calculated", "desorption": {"log10_prefactor_per_second_at_250_C": 18.3, "log10_rate_constant_per_second": {"r²SCAN+rVV10": [-14.1, -7.9, -3.7], "rev-vdW-DF2": [-10.9, -5.3, -1.5], "optB88-vdW": [-12.3, -6.4, -2.5], "spread": [3.2, 2.6, 2.2]}}}, "fastest_reaction_by_r²SCAN+rVV10_at_250_C": {"equation": "HfCl₄ → HfCl₃* + Cl*", "doubts": ["Some of these results are doubtful; see the notes after them."], "sort": "scission of its Hf–Cl bond", "lengths_at_its_top_Å": {"Hf–Cl, parting": 3.99}, "bader_charge_of_the_gas's_atoms_at_its_end_e": -0.38, "barrier_eV": {"r²SCAN+rVV10": 1.75, "rev-vdW-DF2": 1.62, "optB88-vdW": 1.6, "spread": "0.15 eV (9%)"}, "top_eV": {"r²SCAN+rVV10": -1.09, "rev-vdW-DF2": -0.94, "optB88-vdW": -1.09, "spread": "0.15 eV (14%)"}, "reaction_energy_eV": {"r²SCAN+rVV10": -1.21, "rev-vdW-DF2": -1.04, "optB88-vdW": -1.2, "spread": "0.17 eV (14%)"}, "vibrations": "calculated", "log10_prefactor_per_second_at_250_C": 13.7, "notes_on_the_results": {"doubts": ["By r²SCAN+rVV10 at 250 °C its product mostly falls back, so its rate rests on the assumed further step, and would be higher if that is quicker."]}}, "log10_rate_of_the_fastest_reaction_per_site_per_second": {"r²SCAN+rVV10": [-17.7, -14.1, -11.6], "rev-vdW-DF2": [-16.6, -13.1, -10.8], "optB88-vdW": [-16.1, -12.7, -10.5], "spread": [1.6, 1.4, 1.1]}}, "SiO₂": {"cell": "1.45 nm², 101 atoms before the gas, 1×1 k-points and 540 eV", "whole_molecule": {"held_by": "2 bonds between its Hf and the face's O and 2 hydrogen bonds between its Cl and the face's H", "shortest_distances_Å": {"its Hf to the face's O": 2.32, "its Cl to the face's H": 2.36}, "its_most_stretched_bond": "Hf–Cl, by 6%", "bader_charge_of_the_bound_molecule_e": -0.04, "binding_energy_eV": {"r²SCAN+rVV10": -1.32, "rev-vdW-DF2": -1.03, "optB88-vdW": -1.28, "HSE06-D3(BJ)": -1.36, "ωB97M-V": -1.44, "spread": "0.41 eV (31%)"}, "vibrations": "calculated", "desorption": {"log10_prefactor_per_second_at_250_C": 17.4, "log10_rate_constant_per_second": {"r²SCAN+rVV10": [3.0, 5.7, 7.6], "rev-vdW-DF2": [6.4, 8.5, 9.9], "optB88-vdW": [3.5, 6.2, 8.0], "HSE06-D3(BJ)": [2.5, 5.4, 7.3], "ωB97M-V": [1.6, 4.6, 6.7], "spread": [4.8, 3.9, 3.2]}}}, "fastest_reaction_by_r²SCAN+rVV10_at_250_C": {"equation": "O–H* + HfCl₄ → O–HfCl₃* + HCl", "sort": "exchange of its Cl with the face's O–H", "lengths_at_its_top_Å": {"O–H, parting": 1.39, "H–Cl, forming": 1.43, "Hf–O, forming": 2.1}, "barrier_eV": {"r²SCAN+rVV10": 0.59, "rev-vdW-DF2": 0.57, "optB88-vdW": 0.59, "HSE06-D3(BJ)": 0.63, "ωB97M-V": 0.72, "spread": "0.15 eV (25%)"}, "top_eV": {"r²SCAN+rVV10": -0.73, "rev-vdW-DF2": -0.47, "optB88-vdW": -0.69, "HSE06-D3(BJ)": -0.73, "ωB97M-V": -0.72, "spread": "0.26 eV (36%)"}, "reaction_energy_with_the_by_product_in_the_gas_eV": {"r²SCAN+rVV10": -0.56, "rev-vdW-DF2": -0.43, "optB88-vdW": -0.59, "HSE06-D3(BJ)": -0.66, "ωB97M-V": -0.67, "spread": "0.24 eV (43%)"}, "desorption_barrier_of_the_by_product_eV": {"r²SCAN+rVV10": 0.5, "rev-vdW-DF2": 0.4, "optB88-vdW": 0.49, "HSE06-D3(BJ)": 0.43, "ωB97M-V": 0.49, "spread": "0.10 eV (20%)"}, "vibrations": "calculated", "log10_prefactor_per_second_at_250_C": 12.5}, "log10_rate_of_the_fastest_reaction_per_site_per_second": {"r²SCAN+rVV10": [4.2, 4.1, 4.0], "rev-vdW-DF2": [4.1, 3.7, 3.1], "optB88-vdW": [4.2, 4.1, 4.0], "HSE06-D3(BJ)": [4.2, 4.1, 4.0], "ωB97M-V": [4.1, 4.1, 4.0], "spread": [0.1, 0.4, 0.9]}}}, "inhibitor_on_the_clean_surfaces": {"TiC(100)": {"cell": "1.21 nm², 104 atoms before the gas, 3×3 k-points and 510 eV", "whole_molecule": {"held_by": "1 bond between its S and the face's Ti", "shortest_distances_Å": {"its S to the face's Ti": 2.7}, "bader_charge_of_the_bound_molecule_e": -0.02, "binding_energy_eV": {"r²SCAN+rVV10": -1.03, "rev-vdW-DF2": -0.95, "optB88-vdW": -1.07, "spread": "0.12 eV (12%)"}, "vibrations": "calculated", "desorption": {"log10_prefactor_per_second_at_250_C": 17.5, "log10_rate_constant_per_second": {"r²SCAN+rVV10": [6.4, 8.6, 10.0], "rev-vdW-DF2": [7.3, 9.3, 10.6], "optB88-vdW": [5.9, 8.1, 9.6], "spread": [1.4, 1.2, 1.0]}}}, "fastest_reaction_by_r²SCAN+rVV10_at_250_C": {"equation": "BuSH → SBu* + H*, by S–H scission", "doubts": ["Some of these results are doubtful; see the notes after them."], "sort": "scission of its S–H bond", "lengths_at_its_top_Å": {"S–H, parting": 1.59}, "bader_charge_of_the_gas's_atoms_at_its_end_e": -0.16, "barrier_eV": {"r²SCAN+rVV10": 0.32, "rev-vdW-DF2": 0.33, "optB88-vdW": 0.37, "spread": "0.05 eV (16%)"}, "top_eV": {"r²SCAN+rVV10": -0.71, "rev-vdW-DF2": -0.62, "optB88-vdW": -0.7, "spread": "0.09 eV (13%)"}, "vibrations": "calculated", "log10_prefactor_per_second_at_250_C": 12.6, "notes_on_the_results": {"doubts": ["By r²SCAN+rVV10 at 250 °C its product mostly falls back, so its rate rests on the assumed further step, and would be higher if that is quicker.", "Its reaction energy is that of a lower form of the product, to which no way was calculated."]}}, "log10_rate_of_the_fastest_reaction_per_site_per_second": {"r²SCAN+rVV10": [5.4, 3.3, 0.7], "rev-vdW-DF2": [4.7, 1.4, -0.9], "optB88-vdW": [4.6, 1.4, -0.9], "spread": [0.8, 1.9, 1.6]}, "other_reactions": [{"equation": "BuSH → C₄H₉S* + H*, by C–H scission", "r²SCAN+rVV10": {"top_eV": 0.17}, "notes_on_the_results": {"doubts": ["At 250 °C its product mostly falls back."]}}]}, "SiO₂": {"cell": "1.45 nm², 101 atoms before the gas, 1×1 k-points and 540 eV", "whole_molecule": {"held_by": "2 hydrogen bonds between its S and the face's H", "shortest_distances_Å": {"its S to the face's H": 2.17}, "bader_charge_of_the_bound_molecule_e": 0.09, "binding_energy_eV": {"r²SCAN+rVV10": -0.94, "rev-vdW-DF2": -0.9, "optB88-vdW": -1.14, "HSE06-D3(BJ)": -1.03, "ωB97M-V": -0.94, "spread": "0.24 eV (26%)"}, "vibrations": "calculated", "desorption": {"log10_prefactor_per_second_at_250_C": 17.4, "log10_rate_constant_per_second": {"r²SCAN+rVV10": [7.6, 9.5, 10.8], "rev-vdW-DF2": [8.1, 9.9, 11.1], "optB88-vdW": [5.2, 7.5, 9.1], "HSE06-D3(BJ)": [6.5, 8.6, 10.0], "ωB97M-V": [7.6, 9.5, 10.8], "spread": [2.9, 2.4, 2.0]}}}, "fastest_reaction_by_r²SCAN+rVV10_at_250_C": {"equation": "OH* + BuSH → SBu* + H₂O", "sort": "condensation of its S–H with the face's O–H group", "lengths_at_its_top_Å": {"S–H, parting": 1.68, "Si–O, parting": 1.74, "H–O, forming": 1.16, "Si–S, forming": 2.47}, "barrier_eV": {"r²SCAN+rVV10": 1.61, "rev-vdW-DF2": 1.58, "optB88-vdW": 1.62, "HSE06-D3(BJ)": 1.64, "ωB97M-V": 1.73, "spread": "0.15 eV (9%)"}, "top_eV": {"r²SCAN+rVV10": 0.67, "rev-vdW-DF2": 0.68, "optB88-vdW": 0.47, "HSE06-D3(BJ)": 0.61, "ωB97M-V": 0.79, "spread": "0.32 eV (48%)"}, "desorption_barrier_of_the_by_product_eV": {"r²SCAN+rVV10": 0.2, "rev-vdW-DF2": 0.06, "optB88-vdW": 0.13, "HSE06-D3(BJ)": 0.06, "ωB97M-V": 0.17, "spread": "0.14 eV (70%)"}, "vibrations": "calculated", "log10_prefactor_per_second_at_250_C": 11.9}, "log10_rate_of_the_fastest_reaction_per_site_per_second": {"r²SCAN+rVV10": [-8.5, -7.0, -5.9], "rev-vdW-DF2": [-8.6, -7.1, -6.0], "optB88-vdW": [-6.6, -5.1, -4.3], "HSE06-D3(BJ)": [-7.8, -6.4, -5.4], "ωB97M-V": [-10.0, -8.1, -6.9], "spread": [3.4, 3.0, 2.6]}, "other_reactions": [{"equation": "BuSH → SBu* + H*, by S–H scission, opening one of the face's Si–O bonds", "r²SCAN+rVV10": {"top_eV": 0.65}, "notes_on_the_results": {"doubts": ["At 250 °C its product mostly falls back.", "A path with a saddle 0.12 eV lower was passed over, for its poorer product or its other stages."]}}]}}, "inhibitor_layers": {"TiC(100)": {"form": "a layer of C₄H₉S and H from BuSH, held by S–C bonds (BuSH → C₄H₉S* + H*)", "molecules_in_the_cell": 3, "molecules_per_nm2": 2.5, "height_Å": 5.2, "bonds_to_the_face": {"S–Ti": {"for_each_molecule": 2.0, "mean_Å": 2.55}, "S–C": {"for_each_molecule": 1.0, "mean_Å": 1.8}}, "share_of_the_face_hidden_from_above": 0.79, "widest_opening_from_above_Å": 2.4, "widest_opening_with_one_missing_Å": 4.6, "energy_of_adding_the_first_eV": {"r²SCAN+rVV10": -1.64, "rev-vdW-DF2": -1.45, "optB88-vdW": -1.45, "spread": "0.19 eV (12%)"}, "loss_by_heat": {"doubts": ["Some of these results are doubtful; see the notes after them."], "top_eV": {"r²SCAN+rVV10": 0.72, "rev-vdW-DF2": 0.7, "optB88-vdW": 0.65, "spread": "0.07 eV (10%)"}, "vibrations": "estimated", "log10_rate_of_crossing_its_top_per_molecule_per_second": {"r²SCAN+rVV10": [7.2, 8.6, 9.6], "rev-vdW-DF2": [7.4, 8.8, 9.7], "optB88-vdW": [8.2, 9.4, 10.2], "spread": [1.0, 0.8, 0.6]}, "notes_on_the_results": {"doubts": ["By r²SCAN+rVV10 at 250 °C its product mostly falls back, so its rate of crossing is an upper limit on its decomposing by this path.", "In C₄H₉S* → C₄H₉* + S* nothing was followed to the gas. Its products lie where the path ended, which may be far above their lowest places. So the molecule may decompose nearly as fast as it crosses that top.", "The layer is crowded, in that its weakest molecule gains 0.4 eV less than a lone one in r²SCAN+rVV10. Any one molecule's loss can relieve that, so a fast loss may only thin the layer."]}}}, "SiO₂": {"form": "a layer of C₄H₉S from BuSH, held by S–Si bonds, in place of some of the face's OH (BuSH + OH* → C₄H₉S* + H₂O)", "molecules_in_the_cell": 5, "molecules_per_nm2": 3.4, "height_Å": 3.5, "bonds_to_the_face": {"S–Si": {"for_each_molecule": 1.0, "mean_Å": 2.11}}, "share_of_the_face_hidden_from_above": 0.94, "widest_opening_from_above_Å": 1.6, "widest_opening_with_one_missing_Å": 2.4, "face's_protons_left_in_the_cell": {"O–H": 1}, "energy_of_adding_the_first_eV": {"r²SCAN+rVV10": 0.24, "rev-vdW-DF2": 0.19, "optB88-vdW": 0.06, "HSE06-D3(BJ)": 0.06, "ωB97M-V": 0.2, "spread": "0.18 eV (75%)"}, "notes_on_the_results": {"doubts": ["By r²SCAN+rVV10 this form wouldn't be taken up in 100 s at 100 Pa and then stay for a second, between 100 and 300 °C, so the layer may not form.", "At 200 °C, with the inhibitor at 100 Pa and what it gives off at 0.1 Pa, this layer's free energy is about 1.7 eV a cell above that of the clean face, by r²SCAN+rVV10 and a lone molecule's thermal terms. So it would fill only with more of the inhibitor, or less of that gas."]}}}, "precursor_on_a_full_layer": {"TiC(100)": {"note": "These take the layer as given, though r²SCAN+rVV10 doesn't show it to stay at 150 or 250 or 350 °C.", "cell": "1.21 nm², with 149 atoms in the slab and its layer, 2×2 k-points and a cutoff of 510 eV", "not_searched": ["No further reaction was searched, since in the learned potential the precursor reacts freely with the face itself."], "whole_molecule": {"held_by": "bonding of its Hf to the face's C and bonding of its Cl to the face's Ti", "shortest_distances_Å": {"its Cl to the face's Ti": 2.68, "its Hf to the face's C": 2.16}, "height_of_its_Hf_above_the_undisturbed_layer's_highest_heavy_atom_Å": -2.2, "bader_charge_of_the_bound_molecule_e": -0.48, "binding_energy_eV": {"r²SCAN+rVV10": -2.56, "rev-vdW-DF2": -2.36, "optB88-vdW": -2.54, "spread": "0.20 eV (8%)"}, "vibrations": "estimated", "desorption": {"log10_prefactor_per_second_at_250_C": 17.7, "log10_rate_constant_per_second": {"r²SCAN+rVV10": [-12.0, -6.3, -2.5], "rev-vdW-DF2": [-9.6, -4.4, -0.8], "optB88-vdW": [-11.7, -6.1, -2.3], "spread": [2.4, 1.9, 1.7]}}}, "fastest_reaction_by_r²SCAN+rVV10_at_250_C": {"equation": "HfCl₄ → HfCl₃* + Cl*", "doubts": ["Some of these results are doubtful; see the notes after them."], "sort": "scission of its Hf–Cl bond", "lengths_at_its_top_Å": {"Hf–Cl, parting": 3.43}, "barrier_eV": {"r²SCAN+rVV10": 1.0, "rev-vdW-DF2": 0.93, "optB88-vdW": 0.88, "spread": "0.12 eV (12%)"}, "top_eV": {"r²SCAN+rVV10": -1.57, "rev-vdW-DF2": -1.43, "optB88-vdW": -1.65, "spread": "0.22 eV (14%)"}, "reaction_energy_eV": {"r²SCAN+rVV10": -1.81, "rev-vdW-DF2": -1.66, "optB88-vdW": -1.87, "spread": "0.21 eV (12%)"}, "vibrations": "from the clean face and estimated", "log10_prefactor_per_second_at_250_C": 13.1, "notes_on_the_results": {"doubts": ["By r²SCAN+rVV10 at 250 °C its product mostly falls back, so its rate rests on the assumed further step, and would be higher if that is quicker.", "Its saddle wasn't followed down to the reactants and the products."]}}, "log10_rate_of_the_fastest_reaction_per_site_per_second": {"r²SCAN+rVV10": [-8.6, -6.8, -5.5], "rev-vdW-DF2": [-8.0, -6.3, -5.1], "optB88-vdW": [-7.6, -5.9, -4.8], "spread": [1.0, 0.9, 0.7]}}, "SiO₂": "It wasn't calculated, since this layer isn't shown to stay at any of these temperatures, by any of the methods."}, "precursor_on_a_layer_with_one_molecule_missing": {"TiC(100)": {"note": "These take the layer as given, though r²SCAN+rVV10 doesn't show it to stay at 150 or 250 or 350 °C.", "cell": "1.21 nm², with 134 atoms in the slab and its layer, 2×2 k-points and a cutoff of 510 eV", "not_searched": ["No further reaction was searched, since in the learned potential the precursor reacts freely with the face itself."], "whole_molecule": {"held_by": "bonding of its Hf to the face's C and bonding of its Cl to the face's Ti", "shortest_distances_Å": {"its Cl to the face's Ti": 2.72, "its Hf to the face's C": 2.08}, "height_of_its_Hf_above_the_undisturbed_layer's_highest_heavy_atom_Å": -1.9, "bader_charge_of_the_bound_molecule_e": -0.54, "binding_energy_eV": {"r²SCAN+rVV10": -2.95, "rev-vdW-DF2": -2.68, "optB88-vdW": -2.86, "spread": "0.27 eV (9%)"}, "vibrations": "estimated", "desorption": {"log10_prefactor_per_second_at_250_C": 17.7, "log10_rate_constant_per_second": {"r²SCAN+rVV10": [-16.7, -10.1, -5.6], "rev-vdW-DF2": [-13.5, -7.5, -3.5], "optB88-vdW": [-15.6, -9.2, -4.9], "spread": [3.2, 2.6, 2.1]}}}, "fastest_reaction_by_r²SCAN+rVV10_at_250_C": {"equation": "HfCl₄ → HfCl₃* + Cl*", "doubts": ["Some of these results are doubtful; see the notes after them."], "sort": "scission of its Hf–Cl bond", "lengths_at_its_top_Å": {"Hf–Cl, parting": 3.68}, "barrier_eV": {"r²SCAN+rVV10": 1.25, "rev-vdW-DF2": 1.16, "optB88-vdW": 1.13, "spread": "0.12 eV (10%)"}, "top_eV": {"r²SCAN+rVV10": -1.7, "rev-vdW-DF2": -1.53, "optB88-vdW": -1.73, "spread": "0.20 eV (12%)"}, "reaction_energy_eV": {"r²SCAN+rVV10": -1.77, "rev-vdW-DF2": -1.58, "optB88-vdW": -1.79, "spread": "0.21 eV (12%)"}, "vibrations": "from the clean face and estimated", "log10_prefactor_per_second_at_250_C": 13.1, "notes_on_the_results": {"doubts": ["By r²SCAN+rVV10 at 250 °C its product mostly falls back, so its rate rests on the assumed further step, and would be higher if that is quicker."]}}, "log10_rate_of_the_fastest_reaction_per_site_per_second": {"r²SCAN+rVV10": [-13.7, -10.9, -9.0], "rev-vdW-DF2": [-12.8, -10.2, -8.4], "optB88-vdW": [-12.5, -9.9, -8.2], "spread": [1.2, 1.0, 0.8]}}, "SiO₂": "It wasn't calculated, since this layer isn't shown to stay at any of these temperatures, by any of the methods."}, "comparison": {"about": "These are calculated steps on ideal slabs, and no forecast of whether or where a film grows, even where the methods agree. A rule that we built on such steps called 22 of 50 published cases of selective deposition rightly (44%), where always saying “no selectivity” gets 25. What follows comes from the same states as the rates above. The precursor's uptake is how often an empty site gains it for at least a second. Where the bound molecule stays that long, every collision is assumed to count, less any that a calculated saddle before that state turns back. Otherwise it's the collisions times the chance of its likeliest reaction that leaves its central atom there. It has a range where a product can fall back or carry that atom off, or where the whole molecule, if it ignored its neighbours, would fill most sites but leaves within a second, as the further step that uses that state up takes a second or no time. Where r²SCAN+rVV10 has a by-product leave within that second, its calculated exit is the further step, and gives no range. By our own criterion the inhibitor stays where a lone molecule takes the layer's form within 100 s at 100 Pa, and then can't return to the gas within a second. A form that loses an H to a metal, or an acidic one to a bare metallic nitride's N or a metal's adsorbed O (whose hop to the metal is assumed), stays instead unless it's over 0.2 eV uphill in free energy, with that H adsorbed or gone as H₂ at 0.1 Pa, and always where we lack the H's energy. The layer is then taken to be complete, unless heat removes one of its molecules, or takes one over the top of a scission on a metal (other than a β hydrogen's), within a second, which may only thin it, and the precursor then has no rate. Nor has it where a form that wouldn't last crosses such a top, or loses one of two fragments other than H, sooner than it returns to the gas. Otherwise, where no form stays the surface is taken to be clean, though a few molecules may still break there, and where only another form does, whose layer wasn't calculated, the precursor has no rate. A layer is full by our own cut-off on what a further molecule gains, and a missing molecule's site is as it was before the inhibitor came. Further bonds, cross-links and reactions of a molecule's leftover ligands are left out, and only a few sorts of loss were searched. A form that has given off a by-product is assumed not to return, though on a hydroxylated oxide it might, by taking a neighbouring OH's proton.", "the_inhibitor's_fate": {"TiC(100)": {"r²SCAN+rVV10": ["thins or decomposes", "thins or decomposes", "thins or decomposes"], "rev-vdW-DF2": ["thins or decomposes", "thins or decomposes", "thins or decomposes"], "optB88-vdW": ["thins or decomposes", "thins or decomposes", "thins or decomposes"]}, "SiO₂": {"r²SCAN+rVV10": ["reacts too slowly to stay", "reacts too slowly to stay", "reacts too slowly to stay"], "rev-vdW-DF2": ["reacts too slowly to stay", "reacts too slowly to stay", "reacts too slowly to stay"], "optB88-vdW": ["reacts too slowly to stay", "reacts too slowly to stay", "reacts too slowly to stay"], "HSE06-D3(BJ)": ["reacts too slowly to stay", "reacts too slowly to stay", "reacts too slowly to stay"], "ωB97M-V": ["reacts too slowly to stay", "reacts too slowly to stay", "reacts too slowly to stay"]}}, "log10_of_the_precursor's_uptake_on_TiC(100)_over_that_on_SiO₂": {"without the inhibitor": {"r²SCAN+rVV10": [0.0, 0.0, 0.0], "rev-vdW-DF2": [0.1, 0.4, 1.0], "optB88-vdW": [0.0, 0.0, 0.1], "spread": [0.1, 0.4, 1.0]}}, "at_250_C": {"without the inhibitor": "By r²SCAN+rVV10, on TiC(100) the precursor binds by 2.8 eV and stays, and is assumed to be taken up at every collision, which is an upper limit, as any barrier on its way in is left out. On SiO₂ the precursor is taken up by reacting (O–H* + HfCl₄ → O–HfCl₃* + HCl), at about 10^4 s⁻¹. Its calculated uptake is within tenfold on the two by all 3 methods. It's over 1 s⁻¹ on both by all 3 methods."}}, "run_times": {"about": "Measured hours of all the calculations that this pair draws on, most of which other records share. A card is a GPU.", "programs": ["dft", "dft", "PET-MAD-S 1.6.0", "simple-dftd3 1.7"], "r²SCAN+rVV10": {"core_hours": 1131.0}, "rev-vdW-DF2": {"core_hours": 102.26}, "optB88-vdW": {"core_hours": 90.99}, "HSE06-D3(BJ)": {"core_hours": 0.25, "card_hours": 0.11}, "ωB97M-V": {"core_hours": 0.73, "card_hours": 0.2}, "searches, and other runs": {"core_hours": 333.8, "card_hours": 0.19}}}